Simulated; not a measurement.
{"fragment": "C", "formula": "C", "face": "Ir(111)", "about": "Part of a network of reactions for the thermal atomic layer deposition of Ir on itself. The slab was cut from the crystal at rev-vdW-DF2's lattice (a = 3.859 Å), and is 11.1 Å thick, with its lowest 67% of atoms held. In rev-vdW-DF2's tests of this slab with Cl, CO and an adatom, a finer k-mesh than the energies' moved an energy of adsorption by up to 0.02 eV (1.0%), a wider cell (where the site was the same) by 0.05 eV (2.3%), and more held layers by 0.06 eV (2.9%), where the percentages are of those energies' mean size.", "method": "Plane-wave PAW DFT. rev-vdW-DF2 made the structures and vibrations, from starts that learned potentials proposed, and r²SCAN+rVV10, optB88-vdW and RPBE are single points on those structures. optB88-vdW is close kin to rev-vdW-DF2, so their agreement shows little, and RPBE has no dispersion, so it binds large fragments too weakly. A star marks what is adsorbed. Each fragment is alone in its cell on a clean face, where a film that grows is crowded and rough. Energies are electronic, with no zero-point energy unless they say so. The slab is Ir96, with its lowest 64 atoms held, in a cell of 1.03 nm² by 25 Å, with a dipole correction. Its k-mesh is 2×2 shifted for structures and 3×3 shifted for energies, which are extrapolated from a Gaussian smearing of 0.2 eV. Each energy had a search for lower electronic states. rev-vdW-DF2's also tested for a magnet, and the other methods have spin only where it found one. Free molecules and solids were relaxed in rev-vdW-DF2 too, in cells and meshes of their own, and each method has one cutoff for them and the slab. Atoms count as bonded within 1.22 times the sum of their covalent radii plus 0.1 Å, and hollows of different stacking aren't told apart. Wavenumbers are with the slab held still, so by the reduced mass the stretch of a bond to one of its atoms is too low, by up to about half where that atom is much the lighter.", "search": "The learned potential PET-MAD relaxed 32 starts, which were made by docking it at random sites. Another learned potential relaxed 48 more starts. DFT relaxed 2 of the proposed structures.", "known_errors": ["Against 9 binding energies of H, O and small molecules on Ru, Rh and Ir, derived from measurements, the mean absolute error was 0.33 eV (29% of the mean size) in rev-vdW-DF2, 0.49 (43%) in r²SCAN+rVV10, 0.33 (29%) in optB88-vdW and 0.29 (25%) in RPBE. In rev-vdW-DF2, all of them were too strong. RPBE's error is mostly that of NH₃ and two alkanes, which it binds too weakly or not at all. In rev-vdW-DF2, 7 differences between them of over 0.2 eV (0.61 on average) were 25% off, and 100% had the right sign. So rev-vdW-DF2 missed our pass mark (0.2 eV and 25%, with differences under 50% off and 85% right in sign). Trends between faces are barely tested. No measured case had a halogen, a precursor or a large ligand, or was on Mo or a compound.", "A random 75 early fragments were searched again, about three times as hard and from another seed. In rev-vdW-DF2 that found a state over 0.1 eV lower (3% of a mean formation energy) in 6 of them, by at most 0.8 eV. The larger ones among them had had about 50 to 65 starts on PET-MAD, where later ones have 112."], "formation_energy_eV": {"reaction": "CH4(g) → C* + 2 H2(g)", "rev-vdW-DF2": 1.38, "r²SCAN+rVV10": 1.4, "optB88-vdW": 1.46, "RPBE": 1.74, "range": "0.36 eV, 24% of their mean size (0.08 eV without RPBE)", "signs": "agree"}, "in_rev-vdW-DF2": {"bonded": "C to 3 Ir", "bonds_to_the_slab_Å": {"C1–Ir(s)": [1.93, 1.94, 1.94]}, "bader_charge_e": -0.46, "work_function_eV": {"clean": 5.75, "with_it": 5.78}, "d_band_centre_of_the_bonded_atoms_when_clean_eV": -2.13, "largest_move_of_a_slab_atom_Å": 0.12, "wavenumbers_cm-1": "519 532 588", "poses_and_their_eV_above_it_on_the_structures_mesh": [["C to 3 Ir", 0.0], ["C to 3 Ir", 0.28]], "structure_Å": "C1 0.00 0.00 1.06; Ir(s) -1.45 -0.82 0.07; Ir(s) 1.44 -0.83 0.07; Ir(s) -0.02 1.67 0.07"}, "run_times": ["a search for a fragment's poses with the learned potential PET-MAD (97 atoms): 49 s on 16 vCPUs (AMD EPYC).", "relaxations with a learned potential, and not DFT (97 atoms): 4 s on one shared H100.", "rev-vdW-DF2 relaxation of a slab, 3 runs (96 to 97 atoms): 58 to 75 s each on 16 vCPUs (AMD EPYC).", "rev-vdW-DF2 single point on a slab, with a search for lower electronic states, 3 runs (96 to 97 atoms): 31 to 459 s each on 16 vCPUs (AMD EPYC).", "r²SCAN+rVV10 single point on a slab, with a search for lower electronic states, 2 runs (96 to 97 atoms): 200 to 213 s each on 16 vCPUs (AMD EPYC).", "optB88-vdW single point on a slab, with a search for lower electronic states, 2 runs (96 to 97 atoms): 49 to 72 s each on 16 vCPUs (AMD EPYC).", "RPBE single point on a slab, with a search for lower electronic states, 2 runs (96 to 97 atoms): 48 to 59 s each on 16 vCPUs (AMD EPYC).", "rev-vdW-DF2 force constants of an adsorbate by finite differences in the DFT code (97 atoms): 122 s on 16 vCPUs (AMD EPYC)."]}